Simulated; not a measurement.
{"formula": "Ti3MoMn2", "space_group": "P4/mmm", "property": "magnetic ground state among collinear orders", "method": {"name": "r²SCAN", "program": "dft", "known_error": "On metals of V to Ni other than oxides and halides in our tests, it told rightly whether a magnet has a net moment or is an antiferromagnet in 82 of 96, made strong magnets' net moments 14% too large on average, and gave moments to 13 of 22 that have no magnetic order. Its competing phases and elements may have used any of our builds. Put on one zero, their energies agreed within 0.13 meV per atom in nine of ten, but about one magnetic run in fifty ended in another state."}, "notes": ["The moments are spins alone, and a site's is that within a sphere whose radius is about 0.4 of its atom's shortest bond.", "A label such as Ti1 counts that element's sites, in the structure's order.", "Plain r²SCAN's moments in the antiferromagnetic metals that we tested were about right where the measured ones are large, but 1 to 2 μB too high where those are about 2 μB or less. Plain r²SCAN also gives moments, small or large, to many metals that have no magnetic order.", "r²SCAN's large moments on Mn made several metals' volumes over 5% too large in our tests."], "caution": "Some of these results are doubtful; see the notes after them.", "values": {"magnetic_order": "antiferromagnetic", "kind_of_order_is_decided_in_this_method": true, "net_moment_μB_per_formula_unit": 0.0, "site_moments_μB": {"Ti1": [1.04, -1.04], "Ti2": [0.47, -0.47], "Mn": [3.21, -3.21]}, "list_of_orders": [{"order": "the ground state's order (spins opposed in none of the Mn–Mn pairs at 2.87 Å, none at 3.18 Å and all at 6.25 Å)", "energy_meV_per_magnetic_atom": -14.2}, {"order": "parallel spins on Mn with Ti1 opposed", "energy_meV_per_magnetic_atom": 0}, {"order": "spins opposed in none of the Mn–Mn pairs at 2.87 Å, half at 3.18 Å and all at 6.25 Å", "energy_meV_per_magnetic_atom": 78}, {"order": "spins opposed in none of the Mn–Mn pairs at 2.87 Å, half at 3.18 Å and none at 6.25 Å", "energy_meV_per_magnetic_atom": 108}, {"order": "spins opposed in all of the Mn–Mn pairs at 2.87 Å, none at 3.18 Å and all at 6.25 Å", "energy_meV_per_magnetic_atom": 120}]}, "structure": {"cell": {"a": 3.191, "c": 9.091}, "sites": [["Ti", "1a", 0, 0, 0], ["Ti", "2g", 0, 0, 0.3365], ["Mo", "1d", 0.5, 0.5, 0.5], ["Mn", "2h", 0.5, 0.5, 0.1573]], "relaxed_in": "r²SCAN", "starting_structure": "a calculated one from the Alexandria database"}, "ground_state": {"method": "r²SCAN", "program": "dft", "energy_above_hull_meV_per_atom": 24}, "notes_on_the_results": {"notes": ["By their coarse meshes of k-points, the list's energies can be several meV off.", "Spins are parallel out to 5.34 Å, and opposed in all of the Mn–Mn pairs at 6.23 Å and in none at 6.38 Å. The spins form (001) layers 2.9 to 6.2 Å apart, two up and two down.", "This is the lowest state found from 13 collinear starts. The list's distances and energies, per Mn, are from rougher runs with fewer k-points, on the structure relaxed from parallel spins. With the two compared states relaxed and with the full k-points, this state lies 13.0 meV per Mn below the state whose large Mn spins are parallel. The list leaves out further states, from +139 up."]}}